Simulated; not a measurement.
{"formula": "Ca2MgRh5B2", "space_group": "P4/mbm", "property": "electric field gradients and quadrupole couplings", "method": {"name": "r²SCAN", "program": "dft", "known_error": "In our tests on 74 crystals, 83 quadrupole couplings of various elements lay typically 10% from the measured ones, and within 25% four times in five, though small ones can be far off."}, "notes": ["The gradients are for atoms at rest. Vzz is the tensor's principal value of largest size. A coupling is the size of eQVzz/h, for the isotope's tabulated quadrupole moment Q (Stone, IAEA, INDC(NDS)-0833, 2021). A site's number counts its element's sites in the structure's order."], "caution": "Some of these results are doubtful; see the notes after them.", "structure": {"cell": {"a": 9.768, "c": 3.007}, "sites": [["Ca", "4g", 0.1771, 0.6771, 0], ["Mg", "2a", 0, 0, 0], ["Rh", "2c", 0, 0.5, 0.5], ["Rh", "8j", 0.0697, 0.2264, 0.5], ["B", "4g", 0.3772, 0.8772, 0]], "relaxed_in": "r²SCAN", "starting_structure": "a calculated one from the Alexandria database"}, "values": {"sites": {"Ca": {"Vzz_1e21_V_per_m2": 5.16, "asymmetry": 0.26, "isotope": "43Ca", "quadrupole_coupling_size_MHz": 5.09, "highest_NQR_line_MHz": 1.08}, "Mg": {"Vzz_1e21_V_per_m2": -0.27, "asymmetry": 0.0, "isotope": "25Mg", "quadrupole_coupling_size_MHz": 1.29, "highest_NQR_line_MHz": 0.386}, "Rh1": {"Vzz_1e21_V_per_m2": -7.64, "asymmetry": 0.09}, "Rh2": {"Vzz_1e21_V_per_m2": 3.16, "asymmetry": 0.23}, "B": {"Vzz_1e21_V_per_m2": 0.31, "asymmetry": 0.3, "Vzz_axis": "at right angles to c", "isotope": "11B", "quadrupole_coupling_size_MHz": 0.305, "highest_NQR_line_MHz": 0.155}}}, "ground_state": {"method": "r²SCAN", "program": "dft", "energy_above_hull_meV_per_atom": 0, "magnetic_order": "none"}, "notes_on_the_results": {"notes": ["By Löwdin's projections, B's p orbital along the axis of Vzz holds 0.82 electrons, and the two across it 0.83 each on average. These counts move charge from anions to cations, so they compare only between sites with like neighbours, and to about 0.03 electron. In our tests an imbalance of under 0.2 electron followed the gradient poorly.", "At Ca, Mg, Rh1 and Rh2, a coarser mesh of k-points may change the gradient by up to a quarter, or by 0.04 × 10²¹ V/m² where it is small."]}, "run_times": {"this_property": ["r²SCAN single point with electric field gradients, 2 runs (20 atoms): 10 s (650 k-points) and 15 s (324 k-points) on 16 vCPUs.", "r²SCAN single point (20 atoms, 324 k-points): 38 s on 16 vCPUs (Intel Xeon).", "Together these used 17 vCPU-minutes."]}}